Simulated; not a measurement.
{"formula": "SrHg2Sn2", "space_group": "C2/m", "property": "Seebeck coefficient against doping and temperature", "of": {"carriers": "holes"}, "method": {"name": "Boltzmann equation at a constant relaxation time, on r²SCAN's bands with spin–orbit coupling", "program": "The DFT code and BoltzTraP2 26.3.1", "known_error": "In our tests on six undoped semimetals at 300 K, it had the wrong sign in four, and missed the measured coefficients by 9 to 177 μV/K. In later tests with the DFT code on ScAs and WSi₂, whose bands overlap by over 1 eV, it had the right signs, and missed their small coefficients by up to 7 μV/K. Our only test on a doped crystal whose bands overlap by over 0.1 eV in r²SCAN was Cu₃SbSe₄, which is really a semiconductor, and there it missed measured coefficients by up to 340 μV/K. Our checks add no k-points between the lines that a note describes, so a value can occasionally be off by several times what they show, above all where many bands cross near an edge, as in a supercell."}, "notes": ["Each mass is that of one parabolic band with as many holes and the same conductivity or Seebeck coefficient. Those are of the holes alone, and count the undoped crystal's own among them.", "The values without an axis are for grains of all orientations side by side. In so low a symmetry the axes are the conductivity's principal ones, which are found anew at each doping and temperature.", "While one sign of carrier conducts, the coefficient depends on how the relaxation time changes with energy, and not on its length. The second set of values has scattering in proportion to the density of states, which in doped crystals missed measurements by more, nearly always falling short, and sometimes had the wrong sign. Among undoped semimetals it had the measured sign in CoSi, NbP, NbAs, TaAs and ScAs, but on r²SCAN's bands not in Fe₂VAl.", "Doping only moves the Fermi level in the static crystal's bands, which is crude at 10²¹ per cm³. Phonon drag and polarons are left out, and whether the crystal can be so doped or so heated isn't calculated."], "caution": "Some of these results are doubtful; see the notes after them.", "values": {"net_doping_per_cm3": [1e+18, 1e+19, 1e+20, 1e+21], "seebeck_coefficient_microvolt_per_K": {"300 K": [-3, -3, -4, -7], "600 K": [-8, -8, -9, -8], "900 K": [-12, -12, -12, -7]}, "seebeck_coefficient_with_scattering_by_density_of_states_microvolt_per_K": {"300 K": [-4, -4, -4, 1], "600 K": [-2, -2, -2, -3], "900 K": [-1, -1, -1, -6]}, "seebeck_coefficient_by_axis_microvolt_per_K": {"best conducting": {"300 K": [0, 0, -1, -3], "600 K": [0, 0, 0, 0], "900 K": [1, 1, 1, 4]}, "second": {"300 K": [-10, -10, -10, -11], "600 K": [-21, -21, -22, -20], "900 K": [-31, -31, -31, -28]}, "third": {"300 K": [0, 0, -1, -8], "600 K": [-3, -3, -3, -4], "900 K": [-3, -3, -3, 0]}}, "conductivity_over_relaxation_time_1e18_per_ohm_m_s": {"300 K": [150, 150, 150, 130], "600 K": [150, 150, 150, 130], "900 K": [150, 150, 140, 130]}, "conductivity_over_relaxation_time_by_axis_1e18_per_ohm_m_s": {"best conducting": {"300 K": [170, 170, 170, 160], "600 K": [170, 170, 170, 170], "900 K": [170, 170, 170, 170]}, "second": {"300 K": [160, 160, 160, 130], "600 K": [160, 160, 160, 130], "900 K": [160, 160, 160, 130]}, "third": {"300 K": [110, 110, 110, 98], "600 K": [110, 110, 110, 100], "900 K": [110, 110, 110, 110]}}, "undoped_seebeck_coefficient_microvolt_per_K": {"300 K": -3, "600 K": -8, "900 K": -12}, "undoped_seebeck_coefficient_with_scattering_by_density_of_states_microvolt_per_K": {"300 K": -4, "600 K": -2, "900 K": -1}, "undoped_seebeck_coefficient_by_axis_microvolt_per_K": {"best conducting": {"300 K": 0, "600 K": 0, "900 K": 1}, "second": {"300 K": -10, "600 K": -21, "900 K": -31}, "third": {"300 K": 0, "600 K": -3, "900 K": -3}}, "undoped_conductivity_over_relaxation_time_1e18_per_ohm_m_s": {"300 K": 150, "600 K": 150, "900 K": 150}, "undoped_conductivity_over_relaxation_time_by_axis_1e18_per_ohm_m_s": {"best conducting": {"300 K": 170, "600 K": 170, "900 K": 170}, "second": {"300 K": 160, "600 K": 160, "900 K": 160}, "third": {"300 K": 110, "600 K": 110, "900 K": 110}}, "undoped_carriers_of_each_sign_per_cm3": {"300 K": 6.8e+20, "600 K": 7.1e+20, "900 K": 7.6e+20}, "fermi_level_below_the_valence_band_top_eV": {"300 K": [0.32, 0.32, 0.34, 0.47], "600 K": [0.32, 0.33, 0.34, 0.47], "900 K": [0.33, 0.33, 0.34, 0.47]}, "conductivity_mass_in_electron_masses": {"300 K": [0.31, 0.31, 0.31, 0.4], "600 K": [0.32, 0.32, 0.33, 0.41], "900 K": [0.35, 0.35, 0.35, 0.43]}, "seebeck_mass_in_electron_masses": {"300 K": [0.66, 0.66, 0.64, 0.45], "600 K": [0.64, 0.64, 0.63, 0.56], "900 K": [0.64, 0.64, 0.63, 0.6]}, "overlap_of_these_bands_eV": 0.81}, "structure": {"cell": {"a": 12.843, "b": 4.949, "c": 10.102, "beta": 118.07}, "sites": [["Sr", "4i", 0.1753, 0, 0.2154], ["Hg", "4i", 0.1554, 0, 0.8563], ["Hg", "4i", 0.3909, 0, 0.5923], ["Sn", "4i", 0.1253, 0, 0.5565], ["Sn", "4i", 0.4381, 0, 0.0901]], "relaxed_in": "r²SCAN", "starting_structure": "a calculated one from the Materials Project"}, "ground_state": {"method": "r²SCAN", "program": "dft", "energy_above_hull_meV_per_atom": 0, "magnetic_order": "none"}, "notes_on_the_results": {"notes": ["The undoped crystal's own electrons and holes change the coefficient by 10 μV/K or more up to 10²¹ per cm³ at 300 K, up to 10²¹ at 600 K and up to 10²¹ at 900 K, and the second set's often at heavier doping and lower temperature too. Those values, of which some even have their sign reversed, hang on the overlap, and on giving electrons and holes the same relaxation time. r²SCAN can close a real gap.", "The bands have an overlap of 0.81 eV, against an overlap of 0.79 eV without spin–orbit coupling. A narrow gap or an overlap can change much with the method, and these results with it.", "Within 0.3 eV of their top, the valence bands have maxima at a point near k = (0.89, 0.04, 0.11) (2 valleys), at a point near k = (0.57, 0, −0.68) (2 valleys, 0.01 eV lower), at a point near k = (0.43, 0, −0.35) (2 valleys, 0.04 eV lower), at the zone-boundary point k = (1, 0, 0) (one valley, 0.11 eV lower) and further off at other points. Here k is in the reciprocal axes of the conventional cell. Valleys with a barrier of under 15 meV between them count as one. Where two bands cross, the interpolation can make the crossing look like a valley.", "The sums count the calculated bands' states within 1.2 eV of the band edges, with BoltzTraP2's limit on the Fermi function's argument (fd._FD_XMAX) set to 60. For the second set, our script finds the mean squared velocity at each energy in bins of 0.005 meV, on up to eight randomly shifted k-meshes.", "BoltzTraP2 interpolated the bands from 3,811 k-points that symmetry leaves distinct, and misses further points in and around the overlap by about 4 meV. The crystal's lattice planes lie up to 8.9 Å apart, so each k-point near a band edge was put on a line of 12 across the zone, at right angles to those planes. As a check, the sums were repeated with lines of half as many, and with a Fourier series that is smoother from one line to the next, and on a coarser mesh of the interpolated bands, each time with other random shifts. That changes the given tables of Seebeck coefficients and conductivities by 3% or less, with a coefficient's size taken as at least 86 μV/K and at most 500.", "If the real crystal has a gap, even HSE06 may leave it too narrow or closed, since the structure was relaxed without one, which can move the bonds that set it.", "The undoped values hang on the overlap, and the coefficient above all on the assumption that electrons and holes have the same relaxation time.", "No doping that was calculated gives the coefficient the carriers' own sign, so they have no power factor.", "The remaining notes are on the crystal's structure and ground state.", "Learned potentials relaxed some other structures of this formula and put them higher, and DFT didn't calculate them, so one may still be lower."]}, "run_times": {"this_property": ["r²SCAN+SOC single point with band energies, 7 runs (10 atoms, 200 k-points): from 26 s (bands at 43 k-points) to 2.0 min (bands at 131 k-points) on 16 vCPUs, summing to 7.4 min.", "r²SCAN+SOC single point with band energies, 13 runs (10 atoms, 200 k-points): from 94 s to 11 min (both of those: bands at 230 k-points) on 16 vCPUs (Intel Xeon), summing to 58 min.", "BoltzTraP2, band interpolation and Boltzmann transport, 3 runs (10 atoms, 11 bands): from 2.5 min (2,683 irreducible k-points) to 4.3 min (3,811 irreducible k-points) on 16 vCPUs (AMD EPYC), summing to 11 min.", "BoltzTraP2, band interpolation and Boltzmann transport (10 atoms, 11 bands, 3,811 irreducible k-points): 1.8 min on 4 vCPUs (AMD EPYC).", "BoltzTraP2, band interpolation and search for valleys (10 atoms, 11 bands, 828 irreducible k-points): 20 s on 4 vCPUs (Intel Xeon).", "Together these used 20 vCPU-hours."]}}